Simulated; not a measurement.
{"formula": "V3SeCl7", "space_group": "Cm", "property": "refractive index and optical absorption", "method": {"name": "r²SCAN+U+rVV10 by independent particles, moved to HSE06's gap, without excitons, local fields, phonons or spin–orbit coupling", "program": "dft", "known_error": "We have no test on magnets, and in our tests on 54 other crystals with direct gaps over 1.2 eV, it missed the refractive index measured below the gap by 3% on average."}, "notes": ["HSE06 can hold up moments and open a false gap in a compound that is really a metal, as many with one d electron or a mixed valence are.", "The onsets share the error of HSE06's gap. In our tests on 44 magnetic insulators of 3d metals, HSE06 missed the measured gap, mostly an edge of absorption, by 0.7 eV on average, and was usually too wide.", "The remaining notes are on the crystal's structure and ground state.", "In our tests on five chlorides and bromides, the gap in r²SCAN with a U was up to 1.5 eV too narrow.", "r²SCAN+U+rVV10 can choose the wrong magnetic order, or give one to a crystal that really has none.", "With a U, an order of the d orbitals can distort a crystal far more than it really does."], "caution": "Some of these results are doubtful; see the notes after them.", "structure": {"cell": {"a": 12.26, "b": 6.966, "c": 5.841, "beta": 90.58}, "sites": [["V", "2a", 0, 0, 0], ["V", "4b", 0.2449, 0.2412, 0.9955], ["Se", "2a", 0.1635, 0, 0.737], ["Cl", "2a", 0.324, 0, 0.2339], ["Cl", "2a", 0.6675, 0, 0.7797], ["Cl", "2a", 0.8299, 0, 0.2408], ["Cl", "4b", 0.0829, 0.2408, 0.2287], ["Cl", "4b", 0.411, 0.2591, 0.7809]], "relaxed_in": "r²SCAN+U+rVV10 (U = 1 eV on V)", "starting_structure": "a calculated one, made by putting other elements into a structure from the Materials Project or the Crystallography Open Database and relaxing it with the learned potential PET-OMat"}, "values": {"refractive_index_at_long_wavelengths": 2.14, "electronic_permittivity": 4.56, "refractive_index_at_589_nm": 2.33, "refractive_index_at_589_nm_by_polarisation": {"at 43° from c": 2.14, "at 44° from a": 2.33, "along b": 2.51}, "birefringence_at_long_wavelengths": 0.205, "birefringence_at_589_nm": 0.365, "abbe_number": null, "onset_of_direct_absorption_at_1_per_μm_eV": 2.29, "onset_above_band_gap_eV": 0.0, "onset_of_direct_absorption_at_10_per_μm_eV": 2.52, "direct_absorption_at_589_nm_per_μm": 0, "efficiency_of_an_ideal_solar_cell_0.5_μm_thick_by_direct_absorption_percent": 16.4}, "ground_state": {"method": "r²SCAN+U+rVV10", "program": "dft", "energy_above_hull_meV_per_atom": 63, "magnetic_order": "antiferromagnetic"}, "notes_on_the_results": {"notes": ["Every transition is moved up by 1.20 eV, which makes the least direct gap 2.29 eV, as in HSE06. That is also its band gap.", "The transition across r²SCAN+U+rVV10's least direct gap is weak: its Kane energy 2|p|²/m is 0.04 eV, as a mean over polarisations. The first transition at that point whose mean Kane energy is 1 eV or more lies 3.05 eV higher.", "Some polarisation reaches 1 per μm at 2.29 eV, and at 2.44 eV all of them do, a spread of 0.16 eV. The first polarisation lies at 18° from c and the last at 27° from a, 81° apart.", "Up to 9 eV, the mean ε₂, smoothed by 0.1 eV, has peaks of 1.6 at 2.6 eV and 6.1 at 5.4 eV.", "The mean index rises by 0.0967 from 656 to 486 nm, for an Abbe number of 13.8, which doesn't count, since the crystal absorbs at or near those wavelengths.", "Sunlight (AM1.5G) offers 9.2 mA/cm² above the band gap of 2.29 eV, of which a film 500 nm thick on a mirror, with no reflection at its front, absorbs 9.0. With only the radiative loss of a perfect absorber with that gap, a film's efficiency would be 16.4%. That is as uncertain as the absorption near the edge.", "The shift exceeds the gap that it corrects, so the strength of the absorption near the edge is uncertain. Where that absorption is strong, the index is uncertain too, even at long wavelengths. In a magnet one shift for all transitions is crude, and those within an ion's own shell, which colour many such crystals, are missing. Local fields would lower the index and the absorption most for light polarised perpendicular to its layers. In our tests on four layered semiconductors, that index less the one within the layers was 0.2 to 0.6 too high, so a large birefringence may be half the real one, and a small one many times too small or of the wrong sign.", "The remaining notes are on the crystal's structure and ground state.", "The crystal's relaxation began in space group P3m1 with 11 atoms in the primitive cell, and didn't keep that symmetry."]}, "run_times": {"this_property": ["HSE06 single point with band energies (22 atoms, 18 k-points, bands at 6 k-points, spin-polarised): 2.0 min on 16 vCPUs (Intel Xeon).", "r²SCAN+U+rVV10 single point with independent-particle optics (22 atoms, 90 k-points, 45-point k-mesh for the optics, 227 bands, k·p interpolation between the k-points, spin-polarised): 78 s on 16 vCPUs (AMD EPYC).", "r²SCAN+U+rVV10 single point with independent-particle optics (22 atoms, 90 k-points, 1 k-point for the optics, 62 empty bands, spin-polarised): 2.1 min on 16 vCPUs (AMD EPYC).", "Together these used 87 vCPU-minutes."]}}